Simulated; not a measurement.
{"material": "amorphous Si oxynitride with 45% N", "nominal_atomic_percent": {"N": 27.91, "O": 34.11, "Si": 37.98}, "how_its_cells_were_made": "The learned potential PET-MAD-S 1.6 cooled 6 melts of about 100 atoms (starting temperature 3900 to 4100 K) at 85 to 89 K/ps, with its pressure corrected to DFT's, to 45% of their starting temperature, and then to 300 K in a few ps. VASP, in r²SCAN+rVV10 without spin, then relaxed each glass's atoms and volume at 0 K. Springs kept the hot anions from pairing. So fast a quench leaves more disorder than a real glass has, and the composition may really crystallise or unmix.", "cell": "Number 4 of 6. One cell's values scatter about the glass's.", "atoms_in_the_cell": {"N": 28, "O": 34, "Si": 38}, "structure": {"method": "A learned potential's quench, last relaxed in r²SCAN+rVV10 by our DFT code.", "cubic_cell_side_angstrom": 11.144, "positions_angstrom": {"N": [[3.32, 4.74, 2.41], [0.02, 5.78, 6.27], [4.04, 3.73, 5.01], [5.2, 6.07, 1.07], [9.63, 1.07, 1.2], [2.58, 5.96, 5.06], [0.56, 8.14, 1.29], [0.89, 7.8, 4.24], [1.07, 8.35, 6.9], [6.38, 4.89, 3.59], [4.54, 2.44, 7.48], [5.54, 2.05, 3.54], [4.28, 10.5, 3.15], [6.98, 3.76, 8.42], [1.21, 3.14, 1.8], [2.81, 1.91, 3.16], [9.68, 7.74, 6.15], [4.18, 0.43, 5.45], [3.4, 7.68, 2.85], [7.63, 9.27, 6.88], [10.23, 9.5, 8.35], [10.9, 1.43, 3.76], [3.13, 8.95, 5.35], [8.5, 10.29, 10.6], [9.69, 10.63, 5.76], [1.34, 3.86, 4.42], [6.31, 3.41, 1.32], [8.34, 9.58, 1.77]], "O": [[8.34, 0.22, 8.2], [8.13, 2.07, 3.23], [2.12, 4.0, 6.95], [1.87, 10.36, 7.83], [9.35, 7.61, 11.13], [4.53, 4.89, 7.55], [3.85, 2.49, 0.67], [1.77, 9.9, 2.79], [10.42, 9.71, 3.39], [6.69, 6.78, 5.72], [6.55, 3.92, 5.74], [5.52, 10.9, 7.87], [6.27, 2.05, 10.29], [8.39, 4.29, 10.29], [8.75, 1.85, 9.98], [7.57, 5.89, 1.16], [4.78, 4.01, 9.98], [8.73, 5.27, 5.34], [1.2, 10.81, 5.25], [8.84, 5.81, 7.99], [6.75, 8.24, 0.06], [5.71, 9.15, 5.12], [9.9, 3.56, 2.23], [6.75, 6.23, 9.69], [10.89, 5.55, 0.9], [3.05, 9.28, 0.68], [6.92, 0.72, 1.4], [7.96, 8.5, 4.23], [6.72, 0.95, 6.26], [2.66, 6.75, 0.37], [10.71, 0.5, 9.84], [1.36, 8.53, 9.81], [9.64, 7.37, 2.6], [10.86, 3.12, 10.87]], "Si": [[3.62, 6.34, 1.65], [0.8, 9.18, 8.39], [1.9, 9.73, 6.28], [9.65, 2.01, 2.66], [9.5, 6.07, 6.52], [10.37, 7.06, 1.15], [7.59, 2.9, 9.77], [4.14, 1.03, 3.78], [5.25, 3.0, 0.01], [0.18, 7.46, 5.79], [10.83, 11.1, 4.74], [9.39, 9.35, 6.77], [5.29, 3.74, 8.42], [5.13, 0.98, 6.8], [9.44, 10.74, 9.24], [6.51, 6.65, 0.11], [7.1, 10.86, 7.3], [6.38, 5.03, 1.91], [8.26, 8.81, 0.22], [3.71, 3.75, 6.68], [5.62, 3.53, 4.44], [10.13, 1.68, 10.8], [1.32, 4.87, 5.8], [3.26, 9.41, 2.31], [2.62, 7.54, 4.43], [7.13, 5.32, 5.1], [0.61, 8.79, 2.89], [7.78, 5.17, 9.03], [2.9, 3.08, 1.83], [8.32, 11.1, 0.99], [2.91, 4.6, 4.07], [6.75, 2.03, 2.35], [8.99, 8.8, 3.08], [11.03, 3.95, 1.13], [7.03, 8.38, 5.55], [1.16, 2.46, 3.46], [1.9, 8.2, 0.17], [4.38, 9.96, 4.82]]}}, "density": {"method": "The volume that VASP's r²SCAN+rVV10 gave after the learned potential's quench.", "known_error": "It was 4% from the measured density (root mean square) in 45 oxide glasses and dense films.", "g_per_cm3": 2.4}, "thermal_conductivity": {"method": "Calculated by the harmonic theory of Allen and Feldman, in r²SCAN+rVV10 without spin, by our plane-wave PAW DFT code. That relaxed the cell's atoms again at its volume, to 0.003 eV/Å, and found its force constants by perturbation theory, at 500 eV and Γ. They were interpolated to 4×4×4 wavevectors, with the long-ranged forces of the Born charges. A mode's diffusivity sums its couplings to the others by the heat flux, and we gave that sum's delta function a Gaussian's standard deviation of 1.8 meV, which is four spacings of the lower half of the modes. The modes have Bose–Einstein statistics, and the structure is frozen at every temperature. Anharmonicity, the long free paths of sound waves, any electrons' heat and a film's interfaces are left out.", "known_error": "It usually reads low, and it failed its check on films. For about 55 bulk oxide glasses at room temperature, it gave a median 0.8 of the measured value, and 0.65 to 1.1 for eight in ten. About a quarter of those were measured as diffusivities, which we multiplied by our own heat capacities. For 19 oxide and nitride films the median was 0.8 too, but that range was 0.5 to 1.6, and it predicted the changes between one laboratory's films no better than assuming none. In–Zn and In–Ga–Zn oxides read 0.45 to 0.75, and no oxide of Hf or Zr could be checked. Other temperatures are nearly unchecked, and the cold values can be much lower still, as Si₃N₄'s was at 100 K.", "at_300_k_w_per_m_k": 0.924, "along_x_y_and_z_at_300_k_w_per_m_k": [0.93, 0.923, 0.919], "by_temperature_w_per_m_k": {"100 K": 0.374, "150 K": 0.572, "200 K": 0.722, "250 K": 0.836, "300 K": 0.924, "400 K": 1.05, "500 K": 1.12, "600 K": 1.17}}, "dielectric_response": {"method": "Perturbation theory in r²SCAN+rVV10 by our DFT code, on a shifted 2×2×2 mesh, with the ions' part from the harmonic modes at Γ. One soft mode can dominate that part in a cell.", "known_error": "These weren't themselves checked against measurements. In 356 oxide cells both constants were a median 2% above those of a method in VASP, whose static constant erred by about 25% against measured oxides. That one was 1.6 to 1.8 times too high for five of nine films with much La or Zr, and only 0.4 to 0.6 of the four highest measured constants, those of Nb₂O₅, SrTa₂O₆, LaLuO₃ and a bismuth borate.", "electronic_dielectric_constant": 2.7, "static_dielectric_constant": 4.85, "mean_born_charges_e": {"N": -2.1, "O": -1.7, "Si": 3.07}}, "run_times": ["r²SCAN+rVV10 relaxation, perturbation theory with a field and Allen–Feldman sums in our DFT code (100 atoms): 666 s on 16 vCPUs (Intel Xeon)."]}